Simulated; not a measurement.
{"series": "Selective deposition: a molecule's loss from a layer of Et₂S [diethyl sulfide] on bare Cu(111), by each co-reactant", "what_changes": "the co-reactant", "about": "These values are gathered from the members' own records, and the series may have further members that aren't given here. A pair of members is compared in the methods that have both. The methods disagree on it if two put it in opposite orders, each by more than any stated margin, and it's otherwise too close to tell if one is within that margin. Signs are counted likewise. A percentage is null where the mean size is within the margin. Agreement between methods doesn't show that they're right.", "quantities": [{"quantity": "the energy of the fastest reaction's top, from the reactants, in eV", "methods_and_checks": ["Each member is the first loss from one small, full layer, of a molecule from its better-held half (or of the nearest pairs, for a disulfide). A molecule's going back as it came is left out of the losses by heat. Which sorts were searched depends on what lies near those molecules, such as a proton of the face's, so a difference between members may be their packings' doing. A lower path, or another reaction altogether, may exist. Plane-wave PAW DFT on slabs in the DFT code. Learned potentials proposed the structures, r²SCAN+rVV10 converged them, and any other method is a single point on those. Energies have no zero-point terms. The fastest of the searched reactions is taken for each member, by transition-state theory at 250 °C and 10 Pa, so its sort can change along the series. No rate can exceed the gas's collisions with a site. A star marks what is bound to the surface, and an amorphous face is one small patch, whose sites may not be typical. A product can fall back until its by-product leaves, or until a further step uses it up, which is assumed to take a second. An H atom that splits off an arriving molecule on a metal is assumed not to return. This method's transition states missed our check against measurements: r²SCAN+rVV10 put 18 of 19, mostly of small molecules on silicon and metals, lower against the gas than experiments do, and was off by 0.38 eV on average (76% of their mean size, or 3.7 decades in a rate at 250 °C), and rev-vdW-DF2 by 0.30 eV (59%). A second check judged r²SCAN+rVV10's mean errors by pass marks that we fixed beforehand. Its measurements are mostly of small molecules, and its desorptions mostly of weakly bound ones, near 200 K. The 55 free-energy barriers to desorption from metals were 22% off, mostly too high, which passes, but is no better than guessing one value for all (rev-vdW-DF2 was 30% off, mostly too low, and misses). Without Au and Ag r²SCAN+rVV10's error is 32%, which would miss. The 31 on bare oxides and graphite were 18% off, which passes (rev-vdW-DF2 was 29% off, and misses). The 20 prefactors of desorption were 1.5 decades off, mostly too high, which only just passes, but is no better than guessing one value for all. The 16 free-energy barriers to a first reaction on metals were 26% off, mostly too low, which misses (rev-vdW-DF2 was 26% off, mostly too low, and misses). The 14 free-energy barriers to a layer's decomposition on metals were 51% off, mostly too high, which misses, and is no better than guessing one value for all (rev-vdW-DF2 was 50% off, and misses). The worst was four times too high, in a perfect layer that left its fragments no free site, and 3 more layers gave no value. The 10 chances that a precursor reacts at a collision were 4.2 decades off, too high in 8, which misses, and is no better than guessing one value for all (rev-vdW-DF2 was 4.0 decades off, too high in 8, and misses). About half of those references are our estimates from the dose that saturates a face, whereas the calculation is for its best site. The 12 chances that H₂ or CH₄ reacts at a collision with a metal were 1.6 decades off, too high in 12, which passes (rev-vdW-DF2 was 1.0 decades off, too high in 10, and passes). The 43 full layers' densities were 27% off, which misses. On metals the outcome was right for 42 of 43 molecules that react on heating, and 18 of 27 that leave whole, which misses. Another 5 of its slowest cases hadn't ended. No rate was checked for a precursor of Mo, Ru or Hf, on a native oxide, or for any precursor on a layer. These are calculated steps on ideal slabs, and no forecast of whether or where a film grows, even where the methods agree. A rule that we built on such steps called 22 of 50 published cases of selective deposition rightly (44%), where always saying “no selectivity” gets 25."], "members": [{"member": "H₂ [hydrogen]", "note": "C₄H₉S* + H₂ → Et₂S + H*. Its cell is the wider one.", "r²SCAN+rVV10": 0.47, "rev-vdW-DF2": 0.64, "optB88-vdW": 0.75}, {"member": "H₂O [water]", "note": "C₄H₉S* + H₂O → Et₂S + OH*. Its cell is the wider one.", "r²SCAN+rVV10": 0.17, "rev-vdW-DF2": 0.3, "optB88-vdW": 0.27}], "agreement": {"margin": 0.03, "all methods": {"on_each_member's_sign": {"agree": 2, "disagree": 0}, "on_each_pair's_order": {"agree": 1, "disagree": 0}}, "rev-vdW-DF2 against r²SCAN+rVV10": {"on_each_member's_sign": {"agree": 2, "disagree": 0}, "on_each_pair's_order": {"agree": 1, "disagree": 0}, "mean_difference": 0.15, "mean_absolute_difference_as_percent_of_the_mean_size": 46.9, "mean_absolute_difference_in_changes_between_members_as_percent_of_their_mean_size": 13.3}, "optB88-vdW against r²SCAN+rVV10": {"on_each_member's_sign": {"agree": 2, "disagree": 0}, "on_each_pair's_order": {"agree": 1, "disagree": 0}, "mean_difference": 0.19, "mean_absolute_difference_as_percent_of_the_mean_size": 59.4, "mean_absolute_difference_in_changes_between_members_as_percent_of_their_mean_size": 60.0}}}, {"quantity": "the fastest reaction's effective free-energy barrier G at 250 °C and 10 Pa, in eV, such that its rate for a site is (kT/h) exp(−G/kT)", "methods_and_checks": ["Each member is the first loss from one small, full layer, of a molecule from its better-held half (or of the nearest pairs, for a disulfide). A molecule's going back as it came is left out of the losses by heat. Which sorts were searched depends on what lies near those molecules, such as a proton of the face's, so a difference between members may be their packings' doing. A lower path, or another reaction altogether, may exist. Plane-wave PAW DFT on slabs in the DFT code. Learned potentials proposed the structures, r²SCAN+rVV10 converged them, and any other method is a single point on those. Energies have no zero-point terms. The fastest of the searched reactions is taken for each member, by transition-state theory at 250 °C and 10 Pa, so its sort can change along the series. No rate can exceed the gas's collisions with a site. A star marks what is bound to the surface, and an amorphous face is one small patch, whose sites may not be typical. A product can fall back until its by-product leaves, or until a further step uses it up, which is assumed to take a second. An H atom that splits off an arriving molecule on a metal is assumed not to return. This method's transition states missed our check against measurements: r²SCAN+rVV10 put 18 of 19, mostly of small molecules on silicon and metals, lower against the gas than experiments do, and was off by 0.38 eV on average (76% of their mean size, or 3.7 decades in a rate at 250 °C), and rev-vdW-DF2 by 0.30 eV (59%). A second check judged r²SCAN+rVV10's mean errors by pass marks that we fixed beforehand. Its measurements are mostly of small molecules, and its desorptions mostly of weakly bound ones, near 200 K. The 55 free-energy barriers to desorption from metals were 22% off, mostly too high, which passes, but is no better than guessing one value for all (rev-vdW-DF2 was 30% off, mostly too low, and misses). Without Au and Ag r²SCAN+rVV10's error is 32%, which would miss. The 31 on bare oxides and graphite were 18% off, which passes (rev-vdW-DF2 was 29% off, and misses). The 20 prefactors of desorption were 1.5 decades off, mostly too high, which only just passes, but is no better than guessing one value for all. The 16 free-energy barriers to a first reaction on metals were 26% off, mostly too low, which misses (rev-vdW-DF2 was 26% off, mostly too low, and misses). The 14 free-energy barriers to a layer's decomposition on metals were 51% off, mostly too high, which misses, and is no better than guessing one value for all (rev-vdW-DF2 was 50% off, and misses). The worst was four times too high, in a perfect layer that left its fragments no free site, and 3 more layers gave no value. The 10 chances that a precursor reacts at a collision were 4.2 decades off, too high in 8, which misses, and is no better than guessing one value for all (rev-vdW-DF2 was 4.0 decades off, too high in 8, and misses). About half of those references are our estimates from the dose that saturates a face, whereas the calculation is for its best site. The 12 chances that H₂ or CH₄ reacts at a collision with a metal were 1.6 decades off, too high in 12, which passes (rev-vdW-DF2 was 1.0 decades off, too high in 10, and passes). The 43 full layers' densities were 27% off, which misses. On metals the outcome was right for 42 of 43 molecules that react on heating, and 18 of 27 that leave whole, which misses. Another 5 of its slowest cases hadn't ended. No rate was checked for a precursor of Mo, Ru or Hf, on a native oxide, or for any precursor on a layer. These are calculated steps on ideal slabs, and no forecast of whether or where a film grows, even where the methods agree. A rule that we built on such steps called 22 of 50 published cases of selective deposition rightly (44%), where always saying “no selectivity” gets 25."], "members": [{"member": "H₂ [hydrogen]", "note": "C₄H₉S* + H₂ → Et₂S + H*. In r²SCAN+rVV10 that rate is 10^-0.9 s⁻¹. Its cell is the wider one.", "r²SCAN+rVV10": 1.45, "rev-vdW-DF2": 1.62, "optB88-vdW": 1.73}, {"member": "H₂O [water]", "note": "C₄H₉S* + H₂O → Et₂S + OH*. In r²SCAN+rVV10 that rate is 10^-0.2 s⁻¹. Its cell is the wider one.", "r²SCAN+rVV10": 1.38, "rev-vdW-DF2": 1.5, "optB88-vdW": 1.47}], "agreement": {"margin": 0.05, "all methods": {"on_each_member's_sign": {"agree": 2, "disagree": 0}, "on_each_pair's_order": {"agree": 1, "disagree": 0}}, "rev-vdW-DF2 against r²SCAN+rVV10": {"on_each_member's_sign": {"agree": 2, "disagree": 0}, "on_each_pair's_order": {"agree": 1, "disagree": 0}, "mean_difference": 0.145, "mean_absolute_difference_as_percent_of_the_mean_size": 10.2, "mean_absolute_difference_in_changes_between_members_as_percent_of_their_mean_size": 71.4}, "optB88-vdW against r²SCAN+rVV10": {"on_each_member's_sign": {"agree": 2, "disagree": 0}, "on_each_pair's_order": {"agree": 1, "disagree": 0}, "mean_difference": 0.185, "mean_absolute_difference_as_percent_of_the_mean_size": 13.1, "mean_absolute_difference_in_changes_between_members_as_percent_of_their_mean_size": 271.4}}}]}